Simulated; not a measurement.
{"material": "amorphous Hf₀.₆La₀.₄O₁.₈ on 4H-SiC", "family": "amorphous insulators on GaN and silicon carbide", "design": {"channel": "4H-SiC", "host": "Hf", "guest": "La", "share": 0.4, "nitrogen": 0}, "what": "one periodic stack of amorphous Hf₀.₆La₀.₄O₁.₈ and 4H-SiC(0001), with two interfaces", "formula": "Hf18La12C120H24O66Si120", "method": "Quenched from the melt with the learned potential PET-MAD, and partly relaxed in r²SCAN with the channel's inner planes held. The barriers use this stack's line-up, HSE06 edges for the channel, and dielectric-dependent PBE0 edges for the vibrating glass. The channel is two mirrored halves, whose backs are capped with hydrogen and face each other across a gap.", "check_against_measurements": {"summary": "Barriers for holes were compared with 18 photoemission values from three groups, mostly of simple oxides on GaN. A change of insulator within one group's values was 0.63 eV off, against 1.03 eV for predicting no change, but among the metal oxides alone it was hardly better than predicting no change. Barriers for electrons failed the same check (1.6 eV off, no better than no change), and oxynitrides, the interface's own dipole and the other properties are unchecked.", "properties": {"barrier for holes": {"bar": "missed, with an error in a change of 0.63 eV, where 0.5 was allowed and predicting no change gives 1.03", "least_change_taken_as_resolved": "0.65 eV"}}, "failed": {"barrier for electrons": "an error in a change of 1.63 eV, against a bar of 0.50 and 1.60 for predicting no change"}}, "known_limit": "Against 12 measured cases on GaN and SiC, ten of this method's conduction edges were within about 0.8 eV, as often high as low. MgO's was about 3 eV too low, and that of an oxide of Al and Ti 1.5 eV too high. So a change in the barrier for electrons between insulators was no better than predicting none.", "caveats": ["By our own rule, a cell is partly crystallised if its cations' strongest Bragg peak is over half a perfect crystal's. Glassy ones have 0.15 to 0.4 of it, and some lie between.", "The hybrid's gaps of these glasses can miss those of real films by about 2 eV either way. Silica's is 9.9 eV against a measured 8.9 (Afanas'ev and Stesmans, 2000), and MgO's barriers on GaN are 2.3 eV for holes and 0.1 for electrons, against a measured 1.2 and 2.8 (Supardan and colleagues, 2019)."], "against_photoemission": "This very pair wasn't compared. In the check's HfO₂ on 4H-SiC, the insulator's conduction edge over the channel's valence edge is 0.23 eV above one group's measured value, and the barrier for holes is 0.57 eV above one group's measured value. This design may miss by another amount.", "quench_ps": 13.8, "partly_crystallised": false, "strongest_bragg_peak_of_the_cations": 0.325, "barriers_ev": {"electrons": 0.212, "holes": 2.484}, "r2scan_gap_at_one_k_point_ev": 2.498, "largest_force_left_ev_angstrom": 0.054, "structure_from_learned_potential": {"lattice_angstrom": [[9.228, 5.328, 0.0], [-9.228, 5.328, 0.0], [0.0, 0.0, 43.792]], "sites_fractional": [["Si", 0.9991, 0.5024, 0.6267], ["Si", 0.1684, 0.8325, 0.626], ["Si", 0.9984, 0.9972, 0.626], ["Si", 0.1673, 0.329, 0.626], ["Si", 0.3335, 0.6625, 0.628], ["Si", 0.3289, 0.16, 0.6241], ["Si", 0.4996, 0.4966, 0.6247], ["Si", 0.6669, 0.8365, 0.6272], ["Si", 0.4995, 0.9993, 0.6257], ["Si", 0.6715, 0.3331, 0.6254], ["Si", 0.8319, 0.6661, 0.6269], ["Si", 0.8386, 0.1688, 0.6264], ["C", 0.168, 0.6652, 0.6125], ["C", 0.3334, 0.998, 0.6106], ["C", 0.1651, 0.1637, 0.6108], ["C", 0.333, 0.4972, 0.6118], ["C", 0.4982, 0.8312, 0.6124], ["C", 0.5004, 0.3291, 0.6118], ["C", 0.666, 0.6673, 0.6123], ["C", 0.8338, 0.9998, 0.6118], ["C", 0.6687, 0.1658, 0.6119], ["C", 0.8335, 0.5007, 0.6114], ["C", 0.9997, 0.8311, 0.6122], ["C", 0.0035, 0.3367, 0.6122], ["Si", 0.1671, 0.6663, 0.5689], ["Si", 0.3332, 0.9994, 0.5679], ["Si", 0.1661, 0.1662, 0.568], ["Si", 0.333, 0.4998, 0.5685], ["Si", 0.4994, 0.8327, 0.5689], ["Si", 0.5002, 0.3325, 0.5682], ["Si", 0.6667, 0.6673, 0.5687], ["Si", 0.8332, 0.9998, 0.5687], ["Si", 0.6671, 0.1664, 0.5685], ["Si", 0.8336, 0.5003, 0.5683], ["Si", 0.9997, 0.8327, 0.5687], ["Si", 0.0008, 0.3342, 0.5687], ["C", 0.1667, 0.5, 0.554], ["C", 0.3333, 0.8333, 0.554], ["C", 0.1667, 1.0, 0.554], ["C", 0.3333, 0.3333, 0.554], ["C", 0.5, 0.6667, 0.554], ["C", 0.5, 0.1667, 0.554], ["C", 0.6667, 0.5, 0.554], ["C", 0.8333, 0.8333, 0.554], ["C", 0.6667, 1.0, 0.554], ["C", 0.8333, 0.3333, 0.554], ["C", 0.0, 0.6667, 0.554], ["C", 0.0, 0.1667, 0.554], ["Si", 0.1667, 0.5, 0.5108], ["Si", 0.3333, 0.8333, 0.5108], ["Si", 0.1667, 1.0, 0.5108], ["Si", 0.3333, 0.3333, 0.5108], ["Si", 0.5, 0.6667, 0.5108], ["Si", 0.5, 0.1667, 0.5108], ["Si", 0.6667, 0.5, 0.5108], ["Si", 0.8333, 0.8333, 0.5108], ["Si", 0.6667, 1.0, 0.5108], ["Si", 0.8333, 0.3333, 0.5108], ["Si", 0.0, 0.6667, 0.5108], ["Si", 0.0, 0.1667, 0.5108], ["C", 0.1667, 0.6667, 0.4964], ["C", 0.3333, 0.0, 0.4964], ["C", 0.1667, 0.1667, 0.4964], ["C", 0.3333, 0.5, 0.4964], ["C", 0.5, 0.8333, 0.4964], ["C", 0.5, 0.3333, 0.4964], ["C", 0.6667, 0.6667, 0.4964], ["C", 0.8333, 0.0, 0.4964], ["C", 0.6667, 0.1667, 0.4964], ["C", 0.8333, 0.5, 0.4964], ["C", 0.0, 0.8333, 0.4964], ["C", 0.0, 0.3333, 0.4964], ["Si", 0.1667, 0.6667, 0.4533], ["Si", 0.3333, 0.0, 0.4533], ["Si", 0.1667, 0.1667, 0.4533], ["Si", 0.3333, 0.5, 0.4533], ["Si", 0.5, 0.8333, 0.4533], ["Si", 0.5, 0.3333, 0.4533], ["Si", 0.6667, 0.6667, 0.4533], ["Si", 0.8333, 0.0, 0.4533], ["Si", 0.6667, 0.1667, 0.4533], ["Si", 0.8333, 0.5, 0.4533], ["Si", 0.0, 0.8333, 0.4533], ["Si", 0.0, 0.3333, 0.4533], ["C", 1.0, 0.5, 0.439], ["C", 0.1667, 0.8333, 0.439], ["C", 0.0, 0.0, 0.439], ["C", 0.1667, 0.3333, 0.439], ["C", 0.3333, 0.6667, 0.439], ["C", 0.3333, 0.1667, 0.439], ["C", 0.5, 0.5, 0.439], ["C", 0.6667, 0.8333, 0.439], ["C", 0.5, 1.0, 0.439], ["C", 0.6667, 0.3333, 0.439], ["C", 0.8333, 0.6667, 0.439], ["C", 0.8333, 0.1667, 0.439], ["Si", 1.0, 0.5, 0.3958], ["Si", 0.1667, 0.8333, 0.3958], ["Si", 0.0, 0.0, 0.3958], ["Si", 0.1667, 0.3333, 0.3958], ["Si", 0.3333, 0.6667, 0.3958], ["Si", 0.3333, 0.1667, 0.3958], ["Si", 0.5, 0.5, 0.3958], ["Si", 0.6667, 0.8333, 0.3958], ["Si", 0.5, 1.0, 0.3958], ["Si", 0.6667, 0.3333, 0.3958], ["Si", 0.8333, 0.6667, 0.3958], ["Si", 0.8333, 0.1667, 0.3958], ["C", 0.1667, 0.6667, 0.3814], ["C", 0.3333, 0.0, 0.3814], ["C", 0.1667, 0.1667, 0.3814], ["C", 0.3333, 0.5, 0.3814], ["C", 0.5, 0.8333, 0.3814], ["C", 0.5, 0.3333, 0.3814], ["C", 0.6667, 0.6667, 0.3814], ["C", 0.8333, 0.0, 0.3814], ["C", 0.6667, 0.1667, 0.3814], ["C", 0.8333, 0.5, 0.3814], ["C", 0.0, 0.8333, 0.3814], ["C", 0.0, 0.3333, 0.3814], ["H", 0.1667, 0.6667, 0.357], ["H", 0.3333, 0.0, 0.357], ["H", 0.1667, 0.1667, 0.357], ["H", 0.3333, 0.5, 0.357], ["H", 0.5, 0.8333, 0.357], ["H", 0.5, 0.3333, 0.357], ["H", 0.6667, 0.6667, 0.357], ["H", 0.8333, 0.0, 0.357], ["H", 0.6667, 0.1667, 0.357], ["H", 0.8333, 0.5, 0.357], ["H", 0.0, 0.8333, 0.357], ["H", 0.0, 0.3333, 0.357], ["Si", 0.0002, 0.5045, 0.997], ["Si", 0.1628, 0.8397, 0.0014], ["Si", 0.9952, 0.002, 0.0001], ["Si", 0.1627, 0.3367, 0.0008], ["Si", 0.3309, 0.6723, 0.0003], ["Si", 0.3303, 0.1708, 0.0002], ["Si", 0.4978, 0.5046, 0.0006], ["Si", 0.666, 0.8381, 0.0006], ["Si", 0.4949, 0.0038, 0.9992], ["Si", 0.6642, 0.335, 0.999], ["Si", 0.8316, 0.6709, 0.9992], ["Si", 0.8308, 0.1688, 0.9998], ["C", 0.1639, 0.6702, 0.0137], ["C", 0.3314, 0.0051, 0.0147], ["C", 0.1636, 0.1687, 0.0141], ["C", 0.3318, 0.5045, 0.0143], ["C", 0.4986, 0.8383, 0.0138], ["C", 0.4989, 0.3373, 0.0138], ["C", 0.665, 0.6697, 0.0142], ["C", 0.8306, 0.0028, 0.0148], ["C", 0.6631, 0.169, 0.0136], ["C", 0.832, 0.5026, 0.0124], ["C", 0.995, 0.8353, 0.0148], ["C", 0.9972, 0.3377, 0.0139], ["Si", 0.1657, 0.6665, 0.0572], ["Si", 0.3334, 0.0011, 0.0577], ["Si", 0.166, 0.1667, 0.0574], ["Si", 0.3332, 0.5009, 0.0576], ["Si", 0.4999, 0.8346, 0.0573], ["Si", 0.5001, 0.334, 0.0574], ["Si", 0.6666, 0.6671, 0.0575], ["Si", 0.8329, 0.0005, 0.0576], ["Si", 0.666, 0.1672, 0.0571], ["Si", 0.8334, 0.5003, 0.0566], ["Si", 0.9987, 0.8333, 0.0576], ["Si", 0.9994, 0.3344, 0.0571], ["C", 0.1667, 0.5, 0.0717], ["C", 0.3333, 0.8333, 0.0717], ["C", 0.1667, 1.0, 0.0717], ["C", 0.3333, 0.3333, 0.0717], ["C", 0.5, 0.6667, 0.0717], ["C", 0.5, 0.1667, 0.0717], ["C", 0.6667, 0.5, 0.0717], ["C", 0.8333, 0.8333, 0.0717], ["C", 0.6667, 1.0, 0.0717], ["C", 0.8333, 0.3333, 0.0717], ["C", 0.0, 0.6667, 0.0717], ["C", 0.0, 0.1667, 0.0717], ["Si", 0.1667, 0.5, 0.115], ["Si", 0.3333, 0.8333, 0.115], ["Si", 0.1667, 1.0, 0.115], ["Si", 0.3333, 0.3333, 0.115], ["Si", 0.5, 0.6667, 0.115], ["Si", 0.5, 0.1667, 0.115], ["Si", 0.6667, 0.5, 0.115], ["Si", 0.8333, 0.8333, 0.115], ["Si", 0.6667, 1.0, 0.115], ["Si", 0.8333, 0.3333, 0.115], ["Si", 0.0, 0.6667, 0.115], ["Si", 0.0, 0.1667, 0.115], ["C", 0.1667, 0.6667, 0.1294], ["C", 0.3333, 0.0, 0.1294], ["C", 0.1667, 0.1667, 0.1294], ["C", 0.3333, 0.5, 0.1294], ["C", 0.5, 0.8333, 0.1294], ["C", 0.5, 0.3333, 0.1294], ["C", 0.6667, 0.6667, 0.1294], ["C", 0.8333, 0.0, 0.1294], ["C", 0.6667, 0.1667, 0.1294], ["C", 0.8333, 0.5, 0.1294], ["C", 0.0, 0.8333, 0.1294], ["C", 0.0, 0.3333, 0.1294], ["Si", 0.1667, 0.6667, 0.1725], ["Si", 0.3333, 0.0, 0.1725], ["Si", 0.1667, 0.1667, 0.1725], ["Si", 0.3333, 0.5, 0.1725], ["Si", 0.5, 0.8333, 0.1725], ["Si", 0.5, 0.3333, 0.1725], ["Si", 0.6667, 0.6667, 0.1725], ["Si", 0.8333, 0.0, 0.1725], ["Si", 0.6667, 0.1667, 0.1725], ["Si", 0.8333, 0.5, 0.1725], ["Si", 0.0, 0.8333, 0.1725], ["Si", 0.0, 0.3333, 0.1725], ["C", 1.0, 0.5, 0.1867], ["C", 0.1667, 0.8333, 0.1867], ["C", 0.0, 0.0, 0.1867], ["C", 0.1667, 0.3333, 0.1867], ["C", 0.3333, 0.6667, 0.1867], ["C", 0.3333, 0.1667, 0.1867], ["C", 0.5, 0.5, 0.1867], ["C", 0.6667, 0.8333, 0.1867], ["C", 0.5, 1.0, 0.1867], ["C", 0.6667, 0.3333, 0.1867], ["C", 0.8333, 0.6667, 0.1867], ["C", 0.8333, 0.1667, 0.1867], ["Si", 1.0, 0.5, 0.23], ["Si", 0.1667, 0.8333, 0.23], ["Si", 0.0, 0.0, 0.23], ["Si", 0.1667, 0.3333, 0.23], ["Si", 0.3333, 0.6667, 0.23], ["Si", 0.3333, 0.1667, 0.23], ["Si", 0.5, 0.5, 0.23], ["Si", 0.6667, 0.8333, 0.23], ["Si", 0.5, 1.0, 0.23], ["Si", 0.6667, 0.3333, 0.23], ["Si", 0.8333, 0.6667, 0.23], ["Si", 0.8333, 0.1667, 0.23], ["C", 0.1667, 0.6667, 0.2444], ["C", 0.3333, 0.0, 0.2444], ["C", 0.1667, 0.1667, 0.2444], ["C", 0.3333, 0.5, 0.2444], ["C", 0.5, 0.8333, 0.2444], ["C", 0.5, 0.3333, 0.2444], ["C", 0.6667, 0.6667, 0.2444], ["C", 0.8333, 0.0, 0.2444], ["C", 0.6667, 0.1667, 0.2444], ["C", 0.8333, 0.5, 0.2444], ["C", 0.0, 0.8333, 0.2444], ["C", 0.0, 0.3333, 0.2444], ["H", 0.1667, 0.6667, 0.2688], ["H", 0.3333, 0.0, 0.2688], ["H", 0.1667, 0.1667, 0.2688], ["H", 0.3333, 0.5, 0.2688], ["H", 0.5, 0.8333, 0.2688], ["H", 0.5, 0.3333, 0.2688], ["H", 0.6667, 0.6667, 0.2688], ["H", 0.8333, 0.0, 0.2688], ["H", 0.6667, 0.1667, 0.2688], ["H", 0.8333, 0.5, 0.2688], ["H", 0.0, 0.8333, 0.2688], ["H", 0.0, 0.3333, 0.2688], ["O", 0.7602, 0.0505, 0.7506], ["Hf", 0.676, 0.5068, 0.9319], ["O", 0.8707, 0.3786, 0.7217], ["O", 0.4942, 0.0044, 0.6631], ["O", 0.6403, 0.4614, 0.7163], ["O", 0.6066, 0.2419, 0.7911], ["O", 0.1992, 0.748, 0.7224], ["O", 0.4493, 0.8118, 0.9041], ["Hf", 0.8504, 0.8758, 0.9299], ["O", 0.4896, 0.3362, 0.9132], ["O", 0.0286, 0.43, 0.877], ["Hf", 0.4704, 0.1422, 0.9303], ["O", 0.4889, 0.0127, 0.8435], ["O", 0.8024, 0.4862, 0.9021], ["O", 0.1722, 0.7399, 0.8651], ["La", 0.2595, 0.9101, 0.8249], ["La", 0.2859, 0.5916, 0.8673], ["O", 0.6653, 0.8314, 0.9626], ["Hf", 0.5397, 0.6326, 0.815], ["O", 0.3361, 0.3018, 0.7144], ["O", 0.9801, 0.9937, 0.9631], ["O", 0.0363, 0.1978, 0.7221], ["O", 0.4256, 0.4911, 0.8479], ["O", 0.9936, 0.8674, 0.9012], ["Hf", 0.1446, 0.1405, 0.693], ["Hf", 0.332, 0.936, 0.6953], ["O", 0.7656, 0.1429, 0.849], ["Hf", 0.622, 0.9669, 0.8761], ["O", 0.1863, 0.8421, 0.6629], ["Hf", 0.0864, 0.823, 0.7487], ["La", 0.6488, 0.024, 0.7982], ["O", 0.7793, 0.9811, 0.9036], ["O", 0.4789, 0.0091, 0.9616], ["O", 0.9886, 0.5113, 0.6645], ["O", 0.2972, 0.0256, 0.9034], ["O", 0.4841, 0.8803, 0.7181], ["O", 0.18, 0.45, 0.8227], ["O", 0.3423, 0.5154, 0.9127], ["Hf", 0.837, 0.525, 0.6957], ["O", 0.3337, 0.6445, 0.6655], ["O", 0.0056, 0.5102, 0.9594], ["Hf", 0.4952, 0.6963, 0.934], ["O", 0.3388, 0.1864, 0.9622], ["Hf", 0.4961, 0.312, 0.6877], ["La", 0.8893, 0.3097, 0.9235], ["O", 0.9746, 0.9282, 0.7615], ["O", 0.0406, 0.9057, 0.8414], ["O", 0.1682, 0.3403, 0.9638], ["O", 0.4854, 0.1455, 0.7139], ["O", 0.6559, 0.3336, 0.9603], ["O", 0.6788, 0.3408, 0.6639], ["O", 0.4475, 0.4361, 0.7919], ["O", 0.3393, 0.6848, 0.9625], ["La", 0.8335, 0.4336, 0.7751], ["O", 0.9149, 0.649, 0.7332], ["O", 0.3266, 0.5773, 0.7317], ["O", 0.852, 0.181, 0.663], ["O", 0.1782, 0.1932, 0.7843], ["O", 0.4917, 0.7558, 0.7854], ["O", 0.6178, 0.1488, 0.8999], ["O", 0.1423, 0.1922, 0.9081], ["La", 0.7087, 0.1155, 0.7031], ["O", 0.8481, 0.427, 0.8304], ["O", 0.5669, 0.7991, 0.8459], ["O", 0.741, 0.6667, 0.8173], ["O", 0.0226, 0.7367, 0.7927], ["Hf", 0.9134, 0.8516, 0.805], ["O", 0.1685, 0.3137, 0.6639], ["La", 0.9276, 0.6299, 0.8611], ["Hf", 0.2646, 0.3125, 0.8227], ["O", 0.1905, 0.9972, 0.7181], ["O", 0.1591, 0.8543, 0.9648], ["Hf", 0.2993, 0.3291, 0.9338], ["Hf", 0.1412, 0.0581, 0.8779], ["La", 0.123, 0.4551, 0.6999], ["O", 0.8275, 0.1674, 0.9631], ["O", 0.9241, 0.2729, 0.79], ["Hf", 0.9654, 0.1265, 0.7654], ["O", 0.4964, 0.4815, 0.6624], ["O", 0.8215, 0.6727, 0.961], ["O", 0.3203, 0.1521, 0.6625], ["O", 0.849, 0.9945, 0.8044], ["Hf", 0.363, 0.7584, 0.7508], ["La", 0.403, 0.2354, 0.7601], ["La", 0.5334, 0.6639, 0.6969], ["O", 0.3168, 0.1619, 0.8442], ["Hf", 0.9689, 0.3078, 0.8382], ["O", 0.4955, 0.5087, 0.9619], ["La", 0.1999, 0.771, 0.9255], ["La", 0.593, 0.2581, 0.8506], ["O", 0.6631, 0.8423, 0.6645], ["O", 0.6657, 0.6782, 0.914], ["O", 0.0812, 0.195, 0.8493], ["O", 0.8266, 0.6577, 0.6642], ["O", 0.3028, 0.9021, 0.7722], ["O", 0.0064, 0.0032, 0.6632]]}, "structure_after_r2scan": {"lattice_angstrom": [[9.228, 5.328, 0.0], [-9.228, 5.328, 0.0], [0.0, 0.0, 43.792]], "sites_fractional": [["Si", 0.0004, 0.5013, 0.6265], ["Si", 0.17, 0.8317, 0.6259], ["Si", 0.9995, 0.9958, 0.6258], ["Si", 0.1684, 0.3276, 0.6259], ["Si", 0.3345, 0.6613, 0.6277], ["Si", 0.3305, 0.1596, 0.6238], ["Si", 0.5006, 0.4955, 0.6246], ["Si", 0.6683, 0.8355, 0.6267], ["Si", 0.5009, 0.9979, 0.6255], ["Si", 0.6726, 0.3317, 0.6251], ["Si", 0.833, 0.6648, 0.6269], ["Si", 0.8392, 0.1673, 0.6262], ["C", 0.1689, 0.6644, 0.6124], ["C", 0.3347, 0.9973, 0.6106], ["C", 0.166, 0.1626, 0.6108], ["C", 0.334, 0.496, 0.6118], ["C", 0.4993, 0.8303, 0.6122], ["C", 0.5017, 0.3285, 0.6116], ["C", 0.6671, 0.6662, 0.6123], ["C", 0.835, 0.9989, 0.6117], ["C", 0.6696, 0.1646, 0.6118], ["C", 0.8346, 0.4997, 0.6114], ["C", 0.0008, 0.8299, 0.6122], ["C", 0.0043, 0.3354, 0.6122], ["Si", 0.1672, 0.6661, 0.5689], ["Si", 0.3334, 0.9992, 0.5679], ["Si", 0.1662, 0.1659, 0.568], ["Si", 0.3331, 0.4995, 0.5685], ["Si", 0.4995, 0.8324, 0.5688], ["Si", 0.5004, 0.3323, 0.5682], ["Si", 0.6669, 0.667, 0.5687], ["Si", 0.8334, 0.9996, 0.5686], ["Si", 0.6672, 0.1662, 0.5685], ["Si", 0.8337, 0.5001, 0.5684], ["Si", 0.9999, 0.8324, 0.5688], ["Si", 0.0011, 0.3341, 0.5687], ["C", 0.1667, 0.5, 0.554], ["C", 0.3333, 0.8333, 0.554], ["C", 0.1667, 1.0, 0.554], ["C", 0.3333, 0.3333, 0.554], ["C", 0.5, 0.6667, 0.554], ["C", 0.5, 0.1667, 0.554], ["C", 0.6667, 0.5, 0.554], ["C", 0.8333, 0.8333, 0.554], ["C", 0.6667, 1.0, 0.554], ["C", 0.8333, 0.3333, 0.554], ["C", 0.0, 0.6667, 0.554], ["C", 0.0, 0.1667, 0.554], ["Si", 0.1667, 0.5, 0.5108], ["Si", 0.3333, 0.8333, 0.5108], ["Si", 0.1667, 1.0, 0.5108], ["Si", 0.3333, 0.3333, 0.5108], ["Si", 0.5, 0.6667, 0.5108], ["Si", 0.5, 0.1667, 0.5108], ["Si", 0.6667, 0.5, 0.5108], ["Si", 0.8333, 0.8333, 0.5108], ["Si", 0.6667, 1.0, 0.5108], ["Si", 0.8333, 0.3333, 0.5108], ["Si", 0.0, 0.6667, 0.5108], ["Si", 0.0, 0.1667, 0.5108], ["C", 0.1667, 0.6667, 0.4964], ["C", 0.3333, 0.0, 0.4964], ["C", 0.1667, 0.1667, 0.4964], ["C", 0.3333, 0.5, 0.4964], ["C", 0.5, 0.8333, 0.4964], ["C", 0.5, 0.3333, 0.4964], ["C", 0.6667, 0.6667, 0.4964], ["C", 0.8333, 0.0, 0.4964], ["C", 0.6667, 0.1667, 0.4964], ["C", 0.8333, 0.5, 0.4964], ["C", 0.0, 0.8333, 0.4964], ["C", 0.0, 0.3333, 0.4964], ["Si", 0.1667, 0.6667, 0.4533], ["Si", 0.3333, 0.0, 0.4533], ["Si", 0.1667, 0.1667, 0.4533], ["Si", 0.3333, 0.5, 0.4533], ["Si", 0.5, 0.8333, 0.4533], ["Si", 0.5, 0.3333, 0.4533], ["Si", 0.6667, 0.6667, 0.4533], ["Si", 0.8333, 0.0, 0.4533], ["Si", 0.6667, 0.1667, 0.4533], ["Si", 0.8333, 0.5, 0.4533], ["Si", 0.0, 0.8333, 0.4533], ["Si", 0.0, 0.3333, 0.4533], ["C", 1.0, 0.5, 0.439], ["C", 0.1667, 0.8333, 0.439], ["C", 0.0, 0.0, 0.439], ["C", 0.1667, 0.3333, 0.439], ["C", 0.3333, 0.6667, 0.439], ["C", 0.3333, 0.1667, 0.439], ["C", 0.5, 0.5, 0.439], ["C", 0.6667, 0.8333, 0.439], ["C", 0.5, 1.0, 0.439], ["C", 0.6667, 0.3333, 0.439], ["C", 0.8333, 0.6667, 0.439], ["C", 0.8333, 0.1667, 0.439], ["Si", 1.0, 0.5, 0.3958], ["Si", 0.1667, 0.8333, 0.3958], ["Si", 0.0, 0.0, 0.3958], ["Si", 0.1667, 0.3333, 0.3958], ["Si", 0.3333, 0.6667, 0.3958], ["Si", 0.3333, 0.1667, 0.3958], ["Si", 0.5, 0.5, 0.3958], ["Si", 0.6667, 0.8333, 0.3958], ["Si", 0.5, 1.0, 0.3958], ["Si", 0.6667, 0.3333, 0.3958], ["Si", 0.8333, 0.6667, 0.3958], ["Si", 0.8333, 0.1667, 0.3958], ["C", 0.1667, 0.6667, 0.3814], ["C", 0.3333, 0.0, 0.3814], ["C", 0.1667, 0.1667, 0.3814], ["C", 0.3333, 0.5, 0.3814], ["C", 0.5, 0.8333, 0.3814], ["C", 0.5, 0.3333, 0.3814], ["C", 0.6667, 0.6667, 0.3814], ["C", 0.8333, 0.0, 0.3814], ["C", 0.6667, 0.1667, 0.3814], ["C", 0.8333, 0.5, 0.3814], ["C", 0.0, 0.8333, 0.3814], ["C", 0.0, 0.3333, 0.3814], ["H", 0.1667, 0.6667, 0.357], ["H", 0.3333, 0.0, 0.357], ["H", 0.1667, 0.1667, 0.357], ["H", 0.3333, 0.5, 0.357], ["H", 0.5, 0.8333, 0.357], ["H", 0.5, 0.3333, 0.357], ["H", 0.6667, 0.6667, 0.357], ["H", 0.8333, 0.0, 0.357], ["H", 0.6667, 0.1667, 0.357], ["H", 0.8333, 0.5, 0.357], ["H", 0.0, 0.8333, 0.357], ["H", 0.0, 0.3333, 0.357], ["Si", 0.0008, 0.5027, 0.9972], ["Si", 0.1635, 0.8376, 0.0014], ["Si", 0.9964, 0.0004, 0.0001], ["Si", 0.1632, 0.3345, 0.0006], ["Si", 0.3319, 0.6704, 0.0003], ["Si", 0.3314, 0.1685, 0.0003], ["Si", 0.4986, 0.5025, 0.0007], ["Si", 0.6674, 0.8366, 0.0006], ["Si", 0.4956, 0.0015, 0.9994], ["Si", 0.6652, 0.3332, 0.9993], ["Si", 0.8325, 0.6692, 0.9995], ["Si", 0.8313, 0.1668, 0.9998], ["C", 0.1649, 0.6687, 0.0137], ["C", 0.3319, 0.003, 0.0147], ["C", 0.1647, 0.1673, 0.0141], ["C", 0.3321, 0.5025, 0.0142], ["C", 0.4997, 0.8366, 0.0138], ["C", 0.4997, 0.3356, 0.0139], ["C", 0.6658, 0.6682, 0.0143], ["C", 0.8318, 0.0016, 0.0148], ["C", 0.6638, 0.1673, 0.0137], ["C", 0.8327, 0.5012, 0.0126], ["C", 0.9961, 0.834, 0.0148], ["C", 0.9979, 0.3359, 0.0138], ["Si", 0.1659, 0.6663, 0.0571], ["Si", 0.3333, 0.0007, 0.0576], ["Si", 0.166, 0.1662, 0.0573], ["Si", 0.3331, 0.5005, 0.0575], ["Si", 0.5001, 0.8342, 0.0573], ["Si", 0.5002, 0.3336, 0.0574], ["Si", 0.6667, 0.6668, 0.0575], ["Si", 0.833, 0.0002, 0.0575], ["Si", 0.666, 0.1666, 0.0571], ["Si", 0.8335, 0.5, 0.0567], ["Si", 0.9988, 0.8331, 0.0576], ["Si", 0.9995, 0.334, 0.057], ["C", 0.1667, 0.5, 0.0717], ["C", 0.3333, 0.8333, 0.0717], ["C", 0.1667, 1.0, 0.0717], ["C", 0.3333, 0.3333, 0.0717], ["C", 0.5, 0.6667, 0.0717], ["C", 0.5, 0.1667, 0.0717], ["C", 0.6667, 0.5, 0.0717], ["C", 0.8333, 0.8333, 0.0717], ["C", 0.6667, 1.0, 0.0717], ["C", 0.8333, 0.3333, 0.0717], ["C", 0.0, 0.6667, 0.0717], ["C", 0.0, 0.1667, 0.0717], ["Si", 0.1667, 0.5, 0.115], ["Si", 0.3333, 0.8333, 0.115], ["Si", 0.1667, 1.0, 0.115], ["Si", 0.3333, 0.3333, 0.115], ["Si", 0.5, 0.6667, 0.115], ["Si", 0.5, 0.1667, 0.115], ["Si", 0.6667, 0.5, 0.115], ["Si", 0.8333, 0.8333, 0.115], ["Si", 0.6667, 1.0, 0.115], ["Si", 0.8333, 0.3333, 0.115], ["Si", 0.0, 0.6667, 0.115], ["Si", 0.0, 0.1667, 0.115], ["C", 0.1667, 0.6667, 0.1294], ["C", 0.3333, 0.0, 0.1294], ["C", 0.1667, 0.1667, 0.1294], ["C", 0.3333, 0.5, 0.1294], ["C", 0.5, 0.8333, 0.1294], ["C", 0.5, 0.3333, 0.1294], ["C", 0.6667, 0.6667, 0.1294], ["C", 0.8333, 0.0, 0.1294], ["C", 0.6667, 0.1667, 0.1294], ["C", 0.8333, 0.5, 0.1294], ["C", 0.0, 0.8333, 0.1294], ["C", 0.0, 0.3333, 0.1294], ["Si", 0.1667, 0.6667, 0.1725], ["Si", 0.3333, 0.0, 0.1725], ["Si", 0.1667, 0.1667, 0.1725], ["Si", 0.3333, 0.5, 0.1725], ["Si", 0.5, 0.8333, 0.1725], ["Si", 0.5, 0.3333, 0.1725], ["Si", 0.6667, 0.6667, 0.1725], ["Si", 0.8333, 0.0, 0.1725], ["Si", 0.6667, 0.1667, 0.1725], ["Si", 0.8333, 0.5, 0.1725], ["Si", 0.0, 0.8333, 0.1725], ["Si", 0.0, 0.3333, 0.1725], ["C", 1.0, 0.5, 0.1867], ["C", 0.1667, 0.8333, 0.1867], ["C", 0.0, 0.0, 0.1867], ["C", 0.1667, 0.3333, 0.1867], ["C", 0.3333, 0.6667, 0.1867], ["C", 0.3333, 0.1667, 0.1867], ["C", 0.5, 0.5, 0.1867], ["C", 0.6667, 0.8333, 0.1867], ["C", 0.5, 1.0, 0.1867], ["C", 0.6667, 0.3333, 0.1867], ["C", 0.8333, 0.6667, 0.1867], ["C", 0.8333, 0.1667, 0.1867], ["Si", 1.0, 0.5, 0.23], ["Si", 0.1667, 0.8333, 0.23], ["Si", 0.0, 0.0, 0.23], ["Si", 0.1667, 0.3333, 0.23], ["Si", 0.3333, 0.6667, 0.23], ["Si", 0.3333, 0.1667, 0.23], ["Si", 0.5, 0.5, 0.23], ["Si", 0.6667, 0.8333, 0.23], ["Si", 0.5, 1.0, 0.23], ["Si", 0.6667, 0.3333, 0.23], ["Si", 0.8333, 0.6667, 0.23], ["Si", 0.8333, 0.1667, 0.23], ["C", 0.1667, 0.6667, 0.2444], ["C", 0.3333, 0.0, 0.2444], ["C", 0.1667, 0.1667, 0.2444], ["C", 0.3333, 0.5, 0.2444], ["C", 0.5, 0.8333, 0.2444], ["C", 0.5, 0.3333, 0.2444], ["C", 0.6667, 0.6667, 0.2444], ["C", 0.8333, 0.0, 0.2444], ["C", 0.6667, 0.1667, 0.2444], ["C", 0.8333, 0.5, 0.2444], ["C", 0.0, 0.8333, 0.2444], ["C", 0.0, 0.3333, 0.2444], ["H", 0.1667, 0.6667, 0.2688], ["H", 0.3333, 0.0, 0.2688], ["H", 0.1667, 0.1667, 0.2688], ["H", 0.3333, 0.5, 0.2688], ["H", 0.5, 0.8333, 0.2688], ["H", 0.5, 0.3333, 0.2688], ["H", 0.6667, 0.6667, 0.2688], ["H", 0.8333, 0.0, 0.2688], ["H", 0.6667, 0.1667, 0.2688], ["H", 0.8333, 0.5, 0.2688], ["H", 0.0, 0.8333, 0.2688], ["H", 0.0, 0.3333, 0.2688], ["O", 0.768, 0.044, 0.7503], ["Hf", 0.6796, 0.5034, 0.932], ["O", 0.8749, 0.374, 0.7214], ["O", 0.4972, 0.0023, 0.663], ["O", 0.6434, 0.4575, 0.7164], ["O", 0.6141, 0.2345, 0.79], ["O", 0.2049, 0.7415, 0.7224], ["O", 0.4557, 0.8067, 0.9042], ["Hf", 0.8549, 0.8696, 0.9302], ["O", 0.4936, 0.333, 0.9134], ["O", 0.0358, 0.4226, 0.8772], ["Hf", 0.4781, 0.1418, 0.9307], ["O", 0.4979, 0.009, 0.8439], ["O", 0.8039, 0.4816, 0.9016], ["O", 0.1806, 0.7342, 0.8645], ["La", 0.2695, 0.9081, 0.8251], ["La", 0.2937, 0.5854, 0.8675], ["O", 0.6678, 0.8287, 0.9627], ["Hf", 0.5481, 0.6279, 0.8151], ["O", 0.3396, 0.2973, 0.7143], ["O", 0.9826, 0.9913, 0.9631], ["O", 0.0419, 0.1939, 0.7221], ["O", 0.4342, 0.4867, 0.8479], ["O", 1.0, 0.8621, 0.9015], ["Hf", 0.1482, 0.1356, 0.6926], ["Hf", 0.3353, 0.9306, 0.695], ["O", 0.7732, 0.1355, 0.8491], ["Hf", 0.6284, 0.9604, 0.8765], ["O", 0.1891, 0.8409, 0.6628], ["Hf", 0.0923, 0.8179, 0.7487], ["La", 0.6567, 0.0182, 0.7982], ["O", 0.7865, 0.9757, 0.9035], ["O", 0.48, 0.0053, 0.9618], ["O", 0.9912, 0.5091, 0.6644], ["O", 0.3055, 0.0226, 0.9036], ["O", 0.4912, 0.8761, 0.7184], ["O", 0.1871, 0.4425, 0.8227], ["O", 0.345, 0.5101, 0.9131], ["Hf", 0.8396, 0.5219, 0.6954], ["O", 0.3349, 0.6441, 0.6652], ["O", 0.0056, 0.5062, 0.9596], ["Hf", 0.4984, 0.6909, 0.9345], ["O", 0.341, 0.1824, 0.9623], ["Hf", 0.4992, 0.3104, 0.6875], ["La", 0.8968, 0.3101, 0.9245], ["O", 0.9828, 0.9239, 0.7616], ["O", 0.0489, 0.9006, 0.8414], ["O", 0.1686, 0.3361, 0.9635], ["O", 0.4892, 0.1417, 0.7133], ["O", 0.6584, 0.3313, 0.9606], ["O", 0.6803, 0.3379, 0.6636], ["O", 0.4573, 0.4314, 0.7922], ["O", 0.3414, 0.6814, 0.9625], ["La", 0.8398, 0.425, 0.775], ["O", 0.9219, 0.6455, 0.7327], ["O", 0.3317, 0.5735, 0.7314], ["O", 0.8526, 0.1783, 0.6629], ["O", 0.1863, 0.1883, 0.7843], ["O", 0.4973, 0.7498, 0.7855], ["O", 0.6247, 0.1448, 0.9004], ["O", 0.1483, 0.1867, 0.9081], ["La", 0.712, 0.1128, 0.7029], ["O", 0.8545, 0.4203, 0.8306], ["O", 0.5725, 0.7936, 0.8461], ["O", 0.749, 0.6618, 0.8175], ["O", 0.0294, 0.7308, 0.7926], ["Hf", 0.9216, 0.8463, 0.8052], ["O", 0.1707, 0.3111, 0.6638], ["La", 0.9358, 0.6251, 0.8608], ["Hf", 0.274, 0.3072, 0.8227], ["O", 0.1941, 0.992, 0.7177], ["O", 0.1594, 0.8496, 0.9646], ["Hf", 0.3019, 0.3239, 0.9342], ["Hf", 0.1483, 0.0525, 0.8783], ["La", 0.1266, 0.4516, 0.6995], ["O", 0.8275, 0.1641, 0.9631], ["O", 0.9332, 0.2669, 0.7901], ["Hf", 0.9726, 0.1203, 0.7651], ["O", 0.4986, 0.4794, 0.6623], ["O", 0.8234, 0.6697, 0.9613], ["O", 0.3235, 0.1521, 0.6622], ["O", 0.8568, 0.9885, 0.8043], ["Hf", 0.3692, 0.7539, 0.7507], ["La", 0.4094, 0.2309, 0.7593], ["La", 0.538, 0.664, 0.6961], ["O", 0.3265, 0.1581, 0.8443], ["Hf", 0.9767, 0.3003, 0.8385], ["O", 0.4978, 0.5052, 0.962], ["La", 0.2086, 0.7723, 0.9258], ["La", 0.6022, 0.2533, 0.8515], ["O", 0.6661, 0.8409, 0.664], ["O", 0.6684, 0.6736, 0.9142], ["O", 0.0888, 0.1881, 0.8492], ["O", 0.8263, 0.6538, 0.6643], ["O", 0.3094, 0.8988, 0.7722], ["O", 0.0084, 0.0007, 0.663]]}, "definitions": "The barrier for holes is the channel's valence edge less the insulator's, and that for electrons is the insulator's conduction edge less the channel's. By our own rule, the glass's valence edge passes over one filled level for every 20 anions, which in oxides usually puts it 0.2 to 0.7 eV under the highest, and with nitrogen can put it further. Its conduction edge passes over up to as many empty levels that are spread over fewer than ten atoms.", "run_times": ["r²SCAN and HSE06 on the channel's crystal (8 atoms): 8 s on 16 vCPUs (Intel Xeon).", "melt, quench and vibrations of the glass with PET-MAD, 6 runs (98 atoms): 1,473 to 1,861 s each on 4 vCPUs (AMD EPYC).", "r²SCAN relaxation of the glass in the DFT code, 6 runs (98 atoms): 194 to 507 s each on 16 vCPUs (AMD EPYC, Intel Xeon).", "levels of the glass in the DFT code, once with HSE06 and twice with dielectric-dependent PBE0, 6 runs (98 atoms): 481 to 1,260 s each on 16 vCPUs (AMD EPYC, Intel Xeon).", "melt and quench of the insulator on the channel with PET-MAD, 10 runs (264 atoms): 728 to 1,392 s each on 16 vCPUs (AMD EPYC, Intel Xeon).", "r²SCAN relaxation of the stack in the DFT code, 10 runs (360 atoms): 222 to 858 s each on 16 vCPUs (AMD EPYC, Intel Xeon)."]}